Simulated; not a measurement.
{"formula": "Cs2CaMgSb2", "space_group": "P-4m2", "property": "spin–orbit splittings at the band edges", "method": {"name": "r²SCAN with spin–orbit coupling", "program": "dft", "known_error": "In our tests on 11 semiconductors with no atom heavier than tellurium, r²SCAN's split-off energies were typically 5% under the measured ones (in Carrier and Wei, arXiv:cond-mat/0403409), while its gaps are usually too narrow, and its spin splittings have had only one test against measurement (Sakano et al., arXiv:1205.3005)."}, "notes": ["The bands, and so the gap, were made self-consistent with spin–orbit coupling, with no atom moved.", "The remaining notes are on the crystal's structure and ground state.", "The gap in r²SCAN+rVV10 is typically 20 to 30% too narrow, by our tests.", "With spin–orbit coupling a gap in r²SCAN+rVV10 is usually too narrow, so it needn't be nearer the real one than the gap without."], "structure": {"cell": {"a": 5.147, "c": 8.84}, "sites": [["Cs", "2g", 0, 0.5, 0.3624], ["Ca", "1a", 0, 0, 0], ["Mg", "1b", 0.5, 0.5, 0], ["Sb", "2g", 0, 0.5, 0.8134]], "relaxed_in": "r²SCAN+rVV10", "starting_structure": "a calculated one from the Open Quantum Materials Database"}, "values": {"r²SCAN_gap_without_the_coupling_eV": 1.63, "r²SCAN_gap_with_the_coupling_eV": 1.46, "valence_top_at": "Z", "conduction_bottom_at": "Γ", "valence_spin_splitting_meV": 0, "valence_spin_splitting_coefficient_α_eV_Å": "under 0.05", "conduction_spin_splitting_meV": 0, "conduction_spin_splitting_coefficient_α_eV_Å": 0.12}, "ground_state": {"method": "r²SCAN+rVV10", "program": "dft", "energy_above_hull_meV_per_atom": 7, "magnetic_order": "none"}, "notes_on_the_results": {"notes": ["Without the coupling, neither edge is a threefold level that lies clear of the other bands, so no split-off energy is given.", "Spins at the valence edge: the band's two branches lie within 1 meV of each other. Near Z they have no splitting that is linear in k, or one with a coefficient under 0.05 eV Å. The fit gives about 0.031, which is too small to be resolved here.", "Spins at the conduction edge: the band's two branches lie within 1 meV of each other. Near Γ they part by 2αk, with a linear coefficient α of 0.12 eV Å across [0 0 1] and next to nothing along it. The spins turn the opposite way to k as k goes round the point, in Dresselhaus's pattern. Their component along any one axis makes up at most 50% of their squared length, with each direction of k weighted by its splitting squared. Rashba's pattern makes up 0% of the spins' squared length, with the same weights."]}, "run_times": {"this_property": ["r²SCAN single point, 2 runs (6 atoms): 10 s (75 k-points) and 15 s (150 k-points) on 4 vCPUs (Intel Xeon).", "r²SCAN single point with band energies, 2 runs (6 atoms, 75 k-points): 11 s (bands at 12 k-points) and 21 s (bands at 46 k-points) on 4 vCPUs (Intel Xeon).", "r²SCAN+SOC single point with band energies (6 atoms, 75 k-points, with a search for the band edges over many further k-points): 15 s on 16 vCPUs (Intel Xeon).", "Together these used 7.8 vCPU-minutes."]}}